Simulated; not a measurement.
{"formula": "Rb2ZnBr4", "space_group": "P2_1/c", "property": "surface energy and band edges", "of": {"face": "(1 0 -1)", "termination": "half a plane of Br, with Rb (out of RbBr) at 1.99 Å, half a plane of Zn at 2.11 Å, Br (out of RbBr) at 2.20 Å, Rb at 2.32 Å, Br at 2.49 Å, 2 Br at 3.76 Å, half a plane of Br at 4.18 Å and Br at 5.47 Å beneath it as cut"}, "method": {"name": "r²SCAN+rVV10 on a slab", "program": "dft"}, "notes": ["The cut isn't flat, but goes round some atoms.", "The slab is bare and stoichiometric. A learned potential (PET-OMat) chose its cut and starting positions, from which r²SCAN+rVV10 relaxed it, with its middle held.", "The remaining notes are on the crystal's structure and ground state.", "The gap of a halide in r²SCAN+rVV10 is typically 25 to 35% too narrow, by our tests."], "caution": "Some of these results are doubtful; see the notes after them.", "values": {"surface_energy_J_per_m2": null, "ionisation_energy_eV": null, "electron_affinity_eV": null}, "structure": {"cell": {"a": 7.487, "b": 9.576, "c": 15.439, "beta": 120.88}, "sites": [["Rb", "4e", 0.1035, 0.0104, 0.3253], ["Rb", "4e", 0.3409, 0.1186, 0.1065], ["Zn", "4e", 0.3272, 0.7246, 0.0777], ["Br", "4e", 0.1012, 0.6875, 0.6332], ["Br", "4e", 0.2169, 0.6691, 0.4165], ["Br", "4e", 0.344, 0.0241, 0.5813], ["Br", "4e", 0.3304, 0.1897, 0.8041]], "relaxed_in": "r²SCAN+rVV10", "starting_structure": "a calculated one from the Materials Project", "slab": {"atoms": 84, "thickness_A": 22.4, "surface_cell": {"a": 9.58, "b": 13.26, "gamma": 90.0}}}, "ground_state": {"method": "r²SCAN+rVV10", "program": "dft", "energy_above_hull_meV_per_atom": 0, "magnetic_order": "none"}, "notes_on_the_results": {"notes": ["More than 3.5 Å below the face, neighbouring atoms move 0.6 Å against each other as the slab relaxes, so it may no longer be a piece of this crystal. So its figures are unreliable, and none is given as a value.", "The cut breaks 18.9 Rb–Br (3.40 to 4.29 Å) bonds per nm², besides 1.6 Rb–Br (4.36 Å) contacts, for the two new faces together."], "on_the_method": {"known_error": "None applies, since it gives no value."}}, "run_times": {"this_property": ["The learned potential PET-OMat, first guess at the structure, which DFT may not use (28 atoms): 13 s on 4 vCPUs (AMD EPYC).", "The learned potential PET-OMat, screening and relaxations of candidate slabs, 3 runs (at most 128 atoms): from 87 s (1 face) to 9.0 min (13 faces) on 16 vCPUs, summing to 13 min.", "r²SCAN+rVV10 relaxation in a fixed cell, 7 runs (cell with vacuum): from 41 s (28 atoms, 6 k-points, 5 steps) to 1.7 min (84 atoms, 4 k-points, 6 steps) on 16 vCPUs, summing to 7.7 min.", "r²SCAN+rVV10 single point, 10 runs: from 9 s (28 atoms, 18 k-points) to 75 s (84 atoms, 6 k-points, cell with vacuum) on 16 vCPUs (AMD EPYC), summing to 4.4 min.", "r²SCAN+rVV10 single point (28 atoms, 4 k-points, cell with vacuum): 34 s on 4 vCPUs (AMD EPYC).", "r²SCAN+rVV10 single point with band energies, 4 runs: from 7 s (28 atoms, 12 k-points, bands at 1 k-point) to 3.5 min (84 atoms, 6 k-points, bands at 12 k-points, cell with vacuum) on 16 vCPUs, summing to 7.5 min.", "r²SCAN+rVV10 single point with band energies (28 atoms, 6 k-points, bands at 1 k-point): 16 s on 4 vCPUs (AMD EPYC).", "HSE06 single point (28 atoms, 6 k-points): 24 s on 32 vCPUs (Intel Xeon).", "HSE06 single point (28 atoms, 4 k-points, cell with vacuum): 43 s on 16 vCPUs (AMD EPYC).", "Together these used 9.2 vCPU-hours.", "These runs were for 4 cuts of its faces together."]}}